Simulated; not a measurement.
{"formula": "Ca3Ge2P4", "space_group": "P2_1/c", "property": "point defect", "of": {"defect": "Se on P's site", "site": ["P", "4e", 0.0049, 0.5592, 0.7502]}, "method": {"name": "HSE06 supercell at one k-point, with the atoms held where r²SCAN left them after a search in PBEsol, and corrected for its size", "program": "VASP 6.6.1, with our DFT code for the band gap and the permittivities, and pydefect 0.10.1 for the correction"}, "notes": ["Only the nearest neighbours are listed, so longer bonds may be left out.", "A shallow level's depth isn't the hybrid's own, since the model takes its mass and permittivity from the study in r²SCAN."], "structure": {"cell": {"a": 7.127, "b": 17.474, "c": 7.056, "beta": 111.73}, "sites": [["Ca", "4e", 0.2157, 0.1831, 0.0117], ["Ca", "4e", 0.2571, 0.0607, 0.5115], ["Ca", "4e", 0.2622, 0.5596, 0.5043], ["Ge", "4e", 0.2092, 0.6259, 0.0303], ["Ge", "4e", 0.3187, 0.742, 0.9158], ["P", "4e", 0.0049, 0.5592, 0.7502], ["P", "4e", 0.0367, 0.6852, 0.224], ["P", "4e", 0.4905, 0.1974, 0.7731], ["P", "4e", 0.4998, 0.5661, 0.2448]], "relaxed_in": "r²SCAN", "starting_structure": "a measured one from the Crystallography Open Database"}, "values": {"host_band_gap_eV": 1.38, "stable_charges": [1, 0], "transition_levels": [{"charges": "+1/0", "above_valence_band_eV": 1.34, "below_conduction_band_eV": 0.04, "kind": "shallow donor"}]}, "ground_state": {"method": "r²SCAN", "program": "our DFT code", "energy_above_hull_meV_per_atom": 0, "magnetic_order": "none"}, "notes_on_the_results": {"notes": ["Charges from +1 to −1 were calculated, in a supercell of 108 atoms whose images lie 11.7 Å apart. There, at one mean-value k-point, away from Γ, VASP relaxed twelve defect structures with PBEsol, and then, with r²SCAN, the best at each charge that the defect held. A relaxation stops, often at its first step in the second functional, once it is predicted to gain under 4 meV more in the first or 8 meV in the second, and that gain is counted. One that runs out of steps may have up to 50 meV left. The size correction (after Kumagai and Oba) uses a static permittivity of 15.0 to 16.5 by axis. Of three sites it is on the one that is lowest at a charge of +1, by 0.52 and 0.59 eV in PBEsol. Its other charges were started only there, and on another site its levels may differ. Of the four sites that P has, only three were calculated.", "VASP then ran HSE06 on three of the defect's structures and on the perfect cell, with the atoms held. Those are the states that were stable in r²SCAN or might become so, and the hybrid hasn't tested any other charge. The valence-band top is the perfect cell's highest level, moved by r²SCAN's step from its k-point to the true top, and the gap of 1.4 eV is HSE06's by our DFT code.", "As the Fermi level rises through the gap, the defect's charge goes from +1 to 0. (+1/0) is shallow: no deeper state of its electron was found, and a hydrogen-like model with a calculated band mass of 0.71 free-electron masses binds it by roughly 0.039 eV. No negative state was found to be stable in the gap (though the crossing (+1/−1) lies only 0.01 eV inside the conduction band).", "Counting from the valence-band top, the study from r²SCAN's energies, in the same gap, has (+1/0) at 1.29 eV; (0/−1) at 1.31 eV. That study's energy at a charge of 0 isn't plain r²SCAN's, whose self-interaction tends to spread a carrier. The trapped electron's energy is taken from its orbital, as calculated in the same structure without that carrier. Not all of that study's levels are settled.", "At a charge of +1, it has 1 Ge at 2.47 Å and 3 Ca at 2.98 to 3.02 Å, where P had 1 Ge at 2.29 Å and 3 Ca at 2.90 to 2.95 Å.", "The remaining notes are on the crystal's structure and ground state.", "At its size, the gap in r²SCAN is typically 20 to 40% too narrow, by our tests, and can be under half the real one."], "on_the_method": {"known_error": "Twenty donors' levels were 0.13 eV from measured ones on average, but the eight deeper than 0.1 eV were 0.3 off and the worst 1.2."}}, "run_times": {"this_property": ["Our DFT code, r²SCAN single point (36 atoms, 12 k-points): 24 s on 4 vCPUs (AMD EPYC).", "Our DFT code, HSE06 single point (36 atoms, 12 k-points): 3.9 min on 32 vCPUs (AMD EPYC).", "Our DFT code, r²SCAN single point with band energies (36 atoms, 24 k-points, bands at 4 k-points): 21 s on 16 vCPUs (AMD EPYC).", "Our DFT code, r²SCAN DFPT Γ-point phonons, permittivity and Born charges with their ground state (36 atoms, 30 k-points, further k-points of its own for the field's response): 10 min on 16 vCPUs (AMD EPYC).", "pydefect, finite-size charge corrections, 26 runs: 2 to 8 s each on 4 vCPUs, summing to 1.7 min.", "Its runs, timed or not, include those on the perfect crystal, and the semilocal search for the defect's structures."]}}